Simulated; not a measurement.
{"formula": "Au2S", "space_group": "Pn-3m", "property": "surface energy and band edges", "of": {"face": "(2 1 1)", "termination": "half a plane of Au, with AuS at 1.08 Å beneath it as cut"}, "method": {"name": "r²SCAN on a slab", "program": "dft"}, "notes": ["The cut leaves half of one plane on each side, and a face that ends in a whole plane can have very different values.", "The cut breaks 5.9 Au–S (2.29 Å) bonds per nm², for the two new faces together.", "The slab is bare and stoichiometric. A learned potential (PET-OMat) chose its cut and starting positions, from which r²SCAN relaxed it, with its middle held.", "The values leave out spin–orbit coupling.", "The remaining notes are on the crystal's structure and ground state.", "The gap in r²SCAN is typically 20 to 30% too narrow, by our tests.", "With spin–orbit coupling a gap in r²SCAN is usually too narrow, so it needn't be nearer the real one than the gap without."], "caution": "Some of these results are doubtful; see the notes after them.", "values": {"surface_energy_J_per_m2": null, "ionisation_energy_eV": null, "electron_affinity_eV": null}, "structure": {"origin_choice": 2, "cell": {"a": 5.279}, "sites": [["Au", "4b", 0, 0, 0], ["S", "2a", 0.25, 0.25, 0.25]], "relaxed_in": "r²SCAN", "starting_structure": "a measured one from the Crystallography Open Database", "slab": {"atoms": 48, "thickness_A": 17.2, "surface_cell": {"a": 7.47, "b": 9.14, "gamma": 90.0}}}, "ground_state": {"method": "r²SCAN", "program": "dft", "energy_above_hull_meV_per_atom": 0, "magnetic_order": "none"}, "notes_on_the_results": {"notes": ["More than 3.5 Å below the face, neighbouring atoms move 0.5 Å against each other as the slab relaxes, so it may no longer be a piece of this crystal. So its figures are unreliable, and none is given as a value.", "The remaining notes are on the crystal's structure and ground state.", "Its volume ends 16% larger than in the measured structure from which it began, which is beyond the usual error."], "on_the_method": {"known_error": "None applies, since it gives no value."}}, "run_times": {"this_property": ["The learned potential PET-OMat, first guess at the structure, which DFT may not use (6 atoms): 9 s on 4 vCPUs (AMD EPYC).", "The learned potential PET-OMat, screening and relaxations of candidate slabs, 3 runs (at most 128 atoms): from 59 s (1 face) to 4.4 min (8 faces) on 16 vCPUs, summing to 7.5 min.", "r²SCAN relaxation in a fixed cell, 2 runs (cell with vacuum, 5 steps): 11 s (18 atoms, 16 k-points) and 24 s (48 atoms, 6 k-points) on 16 vCPUs (AMD EPYC).", "r²SCAN single point, 5 runs: from 4 s (6 atoms, 108 k-points) to 54 s (48 atoms, 6 k-points, cell with vacuum) on 4 vCPUs, summing to 1.7 min.", "r²SCAN relaxation in a fixed cell, 3 runs (cell with vacuum): from 28 s (24 atoms, 25 k-points, 5 steps) to 48 s (48 atoms, 6 k-points, 7 steps) on 16 vCPUs (AMD EPYC), summing to 1.8 min.", "r²SCAN single point, 3 runs (cell with vacuum): from 19 s (24 atoms, 36 k-points) to 30 s (48 atoms, 9 k-points) on 16 vCPUs (AMD EPYC), summing to 68 s.", "r²SCAN single point (18 atoms, 16 k-points, cell with vacuum): 25 s on 4 vCPUs (AMD EPYC).", "r²SCAN single point with band energies, 2 runs (cell with vacuum): 51 s (24 atoms, 36 k-points, bands at 24 k-points) and 75 s (48 atoms, 9 k-points, bands at 14 k-points) on 16 vCPUs (AMD EPYC).", "r²SCAN single point with band energies (6 atoms, 54 k-points, bands at 1 k-point): 5 s on 4 vCPUs (AMD EPYC).", "HSE06 single point with band energies (6 atoms, 54 k-points, bands at 1 k-point): 8 s on 16 vCPUs (AMD EPYC).", "HSE06 single point (18 atoms, 16 k-points, cell with vacuum): 49 s on 16 vCPUs (AMD EPYC).", "Together these used 3.9 vCPU-hours.", "These runs were for 3 cuts of its faces together."]}}